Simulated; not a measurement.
{"formula": "CsBi3Se5", "space_group": "Pnma", "property": "relaxed structure and ground state", "method": {"name": "revPBE", "program": "dft", "in_general": "The crystal is relaxed with density functional theory in a plane-wave PAW code, using revPBE, a GGA functional, with spin. DFT starts from a learned potential's guess (PET-MAD or PET-OMat) where that lies near the starting structure, and from the starting structure too where the guess goes far. A few collinear magnetic orders are tried wherever a moment survives, and the relaxation keeps the starting symmetry unless such an order lowers it. All this is at 0 K, for perfectly ordered crystals, without zero-point energy, spin–orbit coupling, a Hubbard U or long-range dispersion forces.", "caveats": ["Spin–orbit coupling, which is left out, may narrow or close this gap. In our tests on 266 insulators with bismuth, pooled over methods from PBE and r²SCAN to hybrids and G₀W₀, it took 0.45 eV off the gap in the median, and up to 1.7."]}, "structure": {"cell": {"a": 23.789, "b": 4.273, "c": 12.707}, "sites": [["Cs", "4c", 0.2134, 0.25, 0.0075], ["Bi", "4c", 0.0223, 0.25, 0.1356], ["Bi", "4c", 0.1191, 0.25, 0.6925], ["Bi", "4c", 0.4289, 0.25, 0.9054], ["Se", "4c", 0.0605, 0.25, 0.9155], ["Se", "4c", 0.1487, 0.25, 0.4725], ["Se", "4c", 0.308, 0.25, 0.2449], ["Se", "4c", 0.3941, 0.25, 0.6947], ["Se", "4c", 0.4815, 0.25, 0.1399]], "relaxed_in": "revPBE", "starting_structure": "a measured one from the Crystallography Open Database", "before_relaxation": {"space_group": "Pnma", "cell": {"a": 22.74, "b": 4.171, "c": 12.472}, "sites": [["Cs", "4c", 0.212, 0.25, 0.0115], ["Bi", "4c", 0.0238, 0.25, 0.1366], ["Bi", "4c", 0.1237, 0.25, 0.6937], ["Bi", "4c", 0.4255, 0.25, 0.9062], ["Se", "4c", 0.0633, 0.25, 0.9154], ["Se", "4c", 0.1561, 0.25, 0.4714], ["Se", "4c", 0.3011, 0.25, 0.2526], ["Se", "4c", 0.388, 0.25, 0.6942], ["Se", "4c", 0.4808, 0.25, 0.139]]}}, "values": {"volume_Å3_per_atom": 35.88, "density_g_per_cm3": 5.94, "formation_energy_eV_per_atom": -0.561, "band_gap_eV": 1.02, "least_direct_gap_eV": 1.13, "magnetic_order": "none"}, "measured": ["Measured at an unlisted temperature: a = 22.740 Å, b = 4.171 Å and c = 12.472 Å (Kim et al., Chemical Communications, 2006; COD 7100873). The relaxed volume is 9.2% larger. In the measured cell, the relaxed fractional coordinates put every atom within 0.19 Å of its measured place."], "notes_on_the_results": {"notes": ["Relaxed CsBi₃Se₅: space group Pnma, 36 atoms in the primitive cell, 35.88 Å³ per atom, 5.94 g/cm³", "Neighbours: Cs has 8 Se at 3.76 to 4.09 Å. Bi1 and Bi3 have 6 Se at 2.80 to 3.23 Å [BiSe₆ octahedron, uneven bonds, angles 84 to 95°]. Bi2 has 6 Se at 2.83 to 3.28 Å [BiSe₆ octahedron, uneven bonds, angles 81 to 98°]. Se1 has 4 Bi (1 at 2.94, 2 at 2.98 and 1 at 3.16 Å) and 1 Cs at 3.82 Å. Se2 and Se4 have 3 Bi at 2.80 to 3.01 Å and 2 Cs at 3.94 to 4.09 Å. Se3 has 2 Bi at 2.83 Å (98° apart) and 3 Cs (1 at 3.76 and 2 at 4.00 Å). Se5 has 6 Bi at 3.01 to 3.28 Å.", "Formation energy: −0.561 eV per atom, from bcc Cs (space group Im-3m), rhombohedral Bi (space group R-3m) and trigonal Se (space group P3_121).", "Magnetism: no moments survive from a start with parallel spins.", "Band gap (revPBE): 1.02 eV, indirect, from a point near k = (0, 0.15, 0.22) to the zone-boundary point k = (0, 0, 0.5). At their nearest, the two edges' k-points lie 0.27 Å⁻¹ apart. The least direct gap is 1.13 eV, at a point near k = (0.06, 0, 0.47). Spin–orbit coupling, which is left out, may narrow or close this gap. In our tests on 266 insulators with bismuth, pooled over methods from PBE and r²SCAN to hybrids and G₀W₀, it took 0.45 eV off the gap in the median, and up to 1.7. Here k is in the reciprocal axes of the conventional cell."]}, "run_times": {"this_calculation": ["The learned potential PET-MAD, first guess at the structure, which DFT may not use (36 atoms): 13 s on 4 vCPUs (AMD EPYC).", "revPBE single point (36 atoms, 10 k-points, spin-polarised): 83 s on 4 vCPUs (AMD EPYC).", "revPBE relaxation, 3 runs (36 atoms): from 18 s (10 k-points, 2 steps) to 56 s (42 k-points, 4 steps) on 16 vCPUs, summing to 1.8 min.", "revPBE single point with band energies, 4 runs (36 atoms, 10 k-points): from 25 s (bands at 21 k-points) to 32 s (bands at 8 k-points) on 16 vCPUs, summing to 1.9 min.", "revPBE single point with band energies (36 atoms, 10 k-points, bands at 5 k-points): 34 s on 4 vCPUs (AMD EPYC).", "Together these used 67 vCPU-minutes."]}}